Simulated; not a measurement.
{"formula": "Sc3MgN", "space_group": "Pm", "property": "phonon-limited electrical resistivity", "method": {"name": "An attempt at harmonic phonons and their coupling to the electrons by linear response in r²SCAN, without spin–orbit coupling, and then at the Boltzmann equation, whose result our own script scales to the converged plasma energy", "program": "dft", "known_error": "In our tests it gave 0.35 to 1.6 times the measured resistivities of 37 compounds, and typically 0.85 times."}, "notes": ["Spin fluctuations are left out, and if they are strong here they would add to the resistivity."], "caution": "Some of these results are doubtful; see the notes after them.", "structure": {"cell": {"a": 5.567, "b": 3.221, "c": 10.771, "beta": 100.17}, "sites": [["Sc", "1a", 0, 0, 0], ["Sc", "1a", 0.149, 0, 0.4948], ["Sc", "1a", 0.4136, 0, 0.2331], ["Sc", "1a", 0.5745, 0, 0.7363], ["Sc", "1b", 0.5076, 0.5, 0.0032], ["Sc", "1b", 0.9181, 0.5, 0.2316], ["Mg", "1b", 0.0824, 0.5, 0.7449], ["Mg", "1b", 0.6445, 0.5, 0.487], ["N", "1a", 0.7115, 0, 0.1169], ["N", "1b", 0.2067, 0.5, 0.1114]], "relaxed_in": "r²SCAN", "starting_structure": "a calculated one from the Alexandria database"}, "values": {"resistivity_300K_microohm_cm": null}, "ground_state": {"method": "r²SCAN", "program": "dft", "energy_above_hull_meV_per_atom": 61, "magnetic_order": "ferrimagnetic", "kind_of_order_is_decided_in_this_method": false}, "notes_on_the_results": {"notes": ["No value is given. The ground state has moments, which a run in PBEsol didn't keep, and this calculation is of the crystal without them.", "The run's numbers follow all the same. They may be far off.", "The DFT code relaxed the crystal again in r²SCAN, where its volume is 0.1% larger. Linear response gave its harmonic phonons and their coupling to the electrons, on a mesh that stands for a supercell 11 Å wide. The electrons' smearing of 0.4 eV, with which the phonons were calculated, can hide a weak charge-density wave. For the sums over the Fermi surface, the phonons and their coupling were interpolated onto a much denser mesh.", "By the Boltzmann equation, phonons give a perfect crystal 65.1 μΩ cm at 300 K, as the inverse of its mean conductivity. Its principal values are 34.3 along b, 84.5 at 8° to a and 196 at 18° to c.", "Carriers, in r²SCAN: a plasma energy of 2.20 eV, 0.63 states per eV per atom at the Fermi level, and a root mean square speed of 0.24 × 10⁶ m/s. The plasma energy is a root mean square over directions. Its principal values are 1.20 at 17° to c, 1.97 at 6° to a and 3.04 along b.", "Scattering: λ = 0.26, and λ_tr = 0.27 with each collision counted by how much it turns the current. Half of λ_tr comes from phonons under 26.5 meV. The lifetime, by Drude's formula, is 15.5 fs.", "In μΩ cm, the resistivity is 1207 λ_tr over the square of the plasma energy in eV, times 0.89 for how fully 300 K excites the phonons, and times 1.09 for the rest: the current favours the states that scatter least, and the bands change within kT of the Fermi level. With only the temperature and the phonons' excitation changed, as in Ziman's formula, it rises by 0.406% per K at 300 K, and falls to 6.44 μΩ cm at 77 K, where that formula errs high. Half of the resistivity at 77 K comes from phonons under 18.9 meV.", "The mean free path, weighted by the current, is 4.25 nm. A square wire 8 nm wide along b, the best of three directions at right angles, would have 42.4 μΩ cm, if its walls scatter every electron diffusely. Wires in other directions may differ: in our two tests on cubic metals, they gave up to 7% more in NiAl, and about twice as much in ReO₃.", "By Drude's formula, the resistivity is scaled from the plasma energy on the Fermi surface's mesh to the converged one. The mean free path isn't scaled, and its change with the mesh isn't given. With an eighth of the points on the mesh for the Fermi surface, the resistivity comes out 1% lower, and the wire's differs by 1%. The full mesh's density of states is within 3% of the converged one. The phonons' own mesh wasn't refined. At q = (0, 0, 0.5), q = (0, 0.5, 0), q = (0, 0.5, 0.5), q = (0.5, 0, 0), q = (0.5, 0, −0.5) and q = (0.5, 0.5, 0) in the reciprocal axes of the cell that is given, where a distortion would double the primitive cell, the phonons are merely interpolated, so an instability there could be missed.", "The remaining notes are on the crystal's structure and ground state.", "The crystal lies 61 meV per atom above another structure of this formula, one from Alexandria in space group Pm-3m.", "The magnetic order is undecided, since the lowest states are too close to rank with confidence. DFT often gives a metal weak moments that the real one lacks, so this one's may not be real."]}, "run_times": {"this_property": ["r²SCAN single point (10 atoms, 60 k-points): 15 s on 4 vCPUs (Intel Xeon).", "r²SCAN single point (10 atoms, 486 k-points): 23 s on 16 vCPUs (Intel Xeon).", "r²SCAN relaxation (10 atoms, 216 k-points, 5 steps): 30 s on 16 vCPUs (Intel Xeon).", "r²SCAN DFPT electron–phonon coupling with its ground state, Boltzmann resistivity and Eliashberg equations (10 atoms, 162 k-points, 6-point q-mesh, 3,072-point fine k- and q-mesh): 92 min on 60 vCPUs (Intel Xeon).", "Together these used 92 vCPU-hours."]}}